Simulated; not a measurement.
{"formula": "Y2Co3Ga9", "space_group": "Cmcm", "property": "electric field gradients and quadrupole couplings", "method": {"name": "r²SCAN", "program": "dft", "known_error": "In our tests on 74 crystals, 83 quadrupole couplings of various elements lay typically 10% from the measured ones, and within 25% four times in five, though small ones can be far off."}, "notes": ["The gradients are for atoms at rest. Vzz is the tensor's principal value of largest size. A coupling is the size of eQVzz/h, for the isotope's tabulated quadrupole moment Q (Stone, IAEA, INDC(NDS)-0833, 2021). A site's number counts its element's sites in the structure's order."], "caution": "Some of these results are doubtful; see the notes after them.", "values": {"sites": {"Y": {"Vzz_1e21_V_per_m2": 0.29, "asymmetry": 0.12}, "Co1": {"Vzz_1e21_V_per_m2": 2.45, "asymmetry": 0.18, "isotope": "59Co", "quadrupole_coupling_size_MHz": 24.9, "highest_NQR_line_MHz": 5.31}, "Co2": {"Vzz_1e21_V_per_m2": 2.49, "asymmetry": 0.12, "isotope": "59Co", "quadrupole_coupling_size_MHz": 25.3, "highest_NQR_line_MHz": 5.41}, "Ga1": {"Vzz_1e21_V_per_m2": 4.56, "asymmetry": 0.71, "Vzz_axis": "along a", "isotope": "69Ga", "quadrupole_coupling_size_MHz": 18.8, "highest_NQR_line_MHz": 10.2}, "Ga2": {"Vzz_1e21_V_per_m2": 10.3, "asymmetry": 0.01, "Vzz_axis": "at 67° to its shortest bond (to Co)", "isotope": "69Ga", "quadrupole_coupling_size_MHz": 42.5, "highest_NQR_line_MHz": 21.3}, "Ga3": {"Vzz_1e21_V_per_m2": 4.27, "asymmetry": 0.5, "Vzz_axis": "at 89° to its shortest bond (to Co)", "isotope": "69Ga", "quadrupole_coupling_size_MHz": 17.7, "highest_NQR_line_MHz": 9.19}, "Ga4": {"Vzz_1e21_V_per_m2": 6.28, "asymmetry": 0.07, "Vzz_axis": "at 60° to its shortest bond (to Co)", "isotope": "69Ga", "quadrupole_coupling_size_MHz": 26.0, "highest_NQR_line_MHz": 13.0}}}, "structure": {"cell": {"a": 12.597, "b": 7.3, "c": 9.38}, "sites": [["Y", "8g", 0.1648, 0.1674, 0.25], ["Co", "4a", 0, 0, 0], ["Co", "8e", 0.3291, 0, 0], ["Ga", "4c", 0, 0.877, 0.25], ["Ga", "8f", 0, 0.3355, 0.058], ["Ga", "8g", 0.106, 0.5587, 0.25], ["Ga", "16h", 0.166, 0.1679, 0.5699]], "relaxed_in": "r²SCAN", "starting_structure": "a calculated one from the Materials Project"}, "ground_state": {"method": "r²SCAN", "program": "dft", "energy_above_hull_meV_per_atom": 0, "magnetic_order": "none"}, "notes_on_the_results": {"notes": ["By Löwdin's projections, Ga1's p orbital along the axis of Vzz holds 0.67 electrons, and the two across it 0.77 each on average; Ga2's p orbital along the axis of Vzz holds 0.58 electrons, and the two across it 0.80 each on average; Ga4's p orbital along the axis of Vzz holds 0.68 electrons, and the two across it 0.80 each on average. These counts move charge from anions to cations, so they compare only between sites with like neighbours, and to about 0.03 electron. In our tests such counts followed large changes of a gradient, but not always those of about 10%.", "At Y, Co1 and Co2, a coarser mesh of k-points may change the gradient by up to a quarter, or by 0.04 × 10²¹ V/m² where it is small."]}, "run_times": {"this_property": ["r²SCAN single point with electric field gradients, 2 runs (28 atoms): 26 s (144 k-points) and 38 s (240 k-points) on 16 vCPUs (AMD EPYC).", "r²SCAN single point (28 atoms, 240 k-points): 48 s on 16 vCPUs (AMD EPYC).", "Together these used 30 vCPU-minutes."]}}